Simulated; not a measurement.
{"material": "amorphous SiO₂/largely crystalline HfO₂ with an oxide layer of 50% Dy and 50% Ta", "family": "dipole layers between amorphous silica and largely crystalline hafnia", "design": {"dopant": "Ta", "codopant": "Dy", "share": 50}, "added_cations_1e14_per_cm2": {"Dy": 3.63, "Ta": 3.63}, "method": "Learned potentials made this structure. NEP89 quenched the two films, and PET-MAD relaxed them, and then, with every mass set to 25 u, melted the middle of the stack at 5000 K, held it at 3200 K for 4.5 ps, cooled it to 1400 K in 9 ps and then to 100 K, and relaxed it. r²SCAN in our DFT code at 500 eV (PAW, Γ point, dipole correction) then relaxed it for up to 12 steps, towards 0.12 eV/Å. Atoms tagged 0 stayed where the potentials put them, and those tagged 2 moved as one body. The undoped stacks' and crystalline oxides' values were calculated beforehand in our DFT code, with the same PAW files. A threshold shift is the vacuum step of a blank, which is the same stack with a layer of HfO₂, less this stack's. The learned potential is poor for open 4f shells, so it melted Y in place of Dy, and only the DFT relaxation tells the two apart. There Dy is trivalent, with its 4f electrons held in the core, so their levels are left out of the gap.", "check_against_measurements": "This method missed its check: for six elements, differences between mean shifts were 0.32 V off, where 0.25 was allowed and predicting no change gives 0.44. That supports a large change's direction, and not its size. The other quantities are unchecked. Measured with Dy alone, in other stacks: about −0.25 V from a 1 nm cap, of which an unknown share reached the interface (Van Elshocht et al., Journal of Vacuum Science and Technology B 27, 209, 2009).", "limits": "There is no silicon channel, gate metal or fixed charge, and the layer was put at the interface by hand. The potentials have no explicit long-range electrostatics. PET-MAD's energies favour large dipoles more than r²SCAN's do, so it probably exaggerates differences between layers. The slab's free faces can set its gap. The melt's height is fixed by an assumed volume for each oxide, which the added thickness mostly repeats.", "note": "This is one small glass. Its step scatters from glass to glass by 0.6 to 1.2 V, depending on the layer, so only the mean of many is a prediction. A state's shares are as our DFT code divides it among the atoms, and another division would give other shares.", "caution": "Some of these results are doubtful; see the notes after them.", "zero_of_the_shifts": "The blank only adds HfO₂ to HfO₂, which should shift nothing, yet its vacuum step lies 0.26 ± 0.05 V from that of the stack with no layer, for an unknown cause. So the zero of these shifts is unsure by about that much, and those from the blank were mostly more negative than the measured ones. This layer's mean shift is negative from the blank and positive from the stack with no layer, so the calculation doesn't show which way it moves a threshold.", "threshold_shift_of_all_cells_V": {"mean": -0.116, "standard_error": 0.074, "cells": 128, "mean_from_the_stack_with_no_layer": 0.149}, "r2SCAN": {"vacuum_step_hafnia_less_silica_eV": -0.956, "slab_gap_eV": 3.905, "highest_filled_state_shares": {"O": 0.95, "Si": 0.0, "Hf": 0.04, "Ta": 0.01, "Dy": 0.0}, "lowest_empty_state_shares": {"O": 0.36, "Si": 0.0, "Hf": 0.19, "Ta": 0.43, "Dy": 0.01}, "threshold_shift_V": -0.013, "largest_force_left_eV_per_angstrom": 0.291, "dopants": {"Dy": {"effective_coordination_number": 5.1, "oxygen_bond_angstrom": 2.246, "share_of_its_oxygens_on_Si": 0.47, "share_of_its_oxygens_on_Hf": 0.47}, "Ta": {"effective_coordination_number": 5.1, "oxygen_bond_angstrom": 1.939, "share_of_its_oxygens_on_Si": 0.14, "share_of_its_oxygens_on_Hf": 0.76}}, "Si_O_Si_bridges": 44, "oxygens_on_one_Si": 8, "O_O_bonds": 0}, "structure_from_the_learned_potentials": {"cell_angstrom": [10.5, 10.5, 30.0], "elements": "O O O Si O O Si O O Si Si Si O O Si Si O Si O Si O Si Si Si O O Si O Si O O O Si Si O O Si O O Si O O Si O O O O O O O O O O Si O Si Si O O Si O O O O O O O O Si O O O O Hf Hf O O O O O O O O Hf Hf O O Hf O O O Hf O O O O Hf Hf O O O O Hf O Hf O O O Hf O Hf Hf O O O O O Hf Hf Hf O O O Hf Hf O O Hf O Hf O O O Hf O Hf O O O O Hf O Hf O O O O Ta O O Dy O O O O O O O Ta O Ta Ta O O Dy Dy O Dy", "tags": "011011110011110001000010000011011101011110111101000011001110011110001010212112212221211212111111112222111222212212111221122122111222221121122211111111111111111111111111", "positions_angstrom": [[9.99, 1.163, 5.641], [6.64, 1.306, 11.045], [7.468, 6.018, 15.856], [6.334, 0.602, 7.431], [10.136, 8.337, 9.643], [7.474, 5.176, 12.708], [8.393, 1.692, 14.212], [2.112, 0.285, 12.086], [8.33, 4.993, 8.134], [7.31, 4.896, 9.398], [0.073, 1.75, 9.535], [4.386, 8.675, 10.124], [8.141, 9.565, 10.917], [0.545, 2.798, 10.671], [10.016, 8.405, 8.022], [2.273, 7.023, 7.251], [2.165, 5.665, 6.353], [7.384, 6.589, 11.838], [5.89, 4.426, 8.717], [10.462, 2.546, 6.43], [2.137, 4.033, 8.422], [7.879, 7.685, 6.208], [3.54, 4.612, 12.315], [8.198, 4.75, 6.517], [9.816, 9.944, 7.521], [5.176, 10.099, 6.879], [4.969, 8.501, 7.101], [7.59, 0.715, 6.412], [8.277, 3.892, 12.078], [7.022, 6.221, 10.286], [8.616, 7.689, 7.645], [3.912, 1.292, 10.659], [0.717, 4.121, 11.561], [9.444, 8.62, 11.094], [2.608, 6.528, 8.776], [7.956, 3.841, 10.491], [9.007, 10.452, 6.196], [1.962, 4.097, 12.622], [3.526, 4.771, 10.671], [7.711, 0.434, 10.186], [1.206, 9.107, 14.593], [3.49, 7.952, 6.656], [4.586, 7.414, 12.755], [8.842, 7.272, 11.8], [9.102, 1.242, 9.97], [4.954, 0.737, 13.128], [8.546, 9.016, 5.444], [9.838, 4.222, 12.396], [6.987, 0.029, 8.796], [0.841, 7.789, 7.3], [8.214, 6.169, 5.674], [1.482, 3.083, 6.07], [4.078, 7.517, 11.197], [5.197, 0.698, 11.54], [6.249, 7.796, 6.363], [5.566, 3.624, 7.318], [2.367, 5.164, 9.595], [6.242, 7.366, 12.626], [1.298, 0.707, 9.6], [2.477, 4.132, 6.838], [10.492, 2.224, 8.013], [7.742, 2.714, 13.045], [5.344, 9.668, 10.969], [2.992, 9.449, 9.849], [4.548, 3.554, 12.948], [5.664, 2.043, 7.631], [4.088, 3.887, 6.69], [4.992, 8.235, 8.69], [2.569, 0.354, 10.521], [6.736, 4.058, 6.27], [1.003, 5.312, 10.495], [9.41, 3.754, 6.087], [3.473, 0.397, 22.542], [8.869, 0.355, 20.493], [2.06, 5.654, 23.027], [1.508, 8.938, 17.588], [1.559, 1.48, 14.438], [8.681, 2.155, 24.507], [8.683, 9.151, 24.508], [10.176, 6.65, 15.874], [0.945, 0.404, 22.742], [6.196, 3.905, 22.742], [0.624, 9.155, 24.554], [3.112, 5.174, 17.087], [9.977, 0.403, 24.134], [3.3, 3.448, 18.591], [9.968, 5.807, 20.805], [2.062, 9.154, 23.027], [8.317, 10.484, 18.584], [8.682, 5.655, 24.509], [0.113, 3.727, 19.771], [8.723, 4.037, 20.421], [7.989, 2.172, 20.817], [7.418, 7.312, 18.82], [1.141, 4.464, 17.717], [0.126, 0.963, 19.79], [6.607, 9.35, 18.669], [10.466, 10.089, 18.102], [8.725, 7.398, 22.55], [3.431, 9.152, 24.5], [8.725, 0.399, 22.551], [0.623, 2.155, 24.555], [8.464, 7.289, 16.903], [7.537, 9.189, 20.825], [4.085, 3.55, 20.57], [6.197, 0.406, 22.742], [3.472, 3.901, 22.544], [0.944, 3.904, 22.739], [4.725, 7.404, 24.129], [7.396, 5.62, 20.889], [7.313, 9.155, 23.035], [2.06, 2.155, 23.026], [4.846, 8.771, 19.77], [5.871, 2.154, 24.555], [2.085, 5.697, 20.899], [10.002, 9.018, 19.942], [2.989, 0.902, 18.744], [4.724, 0.403, 24.127], [9.977, 3.903, 24.133], [1.458, 2.331, 19.026], [4.879, 1.835, 20.901], [0.946, 7.403, 22.741], [6.198, 7.405, 22.744], [3.925, 0.149, 20.319], [4.725, 3.904, 24.128], [5.872, 5.653, 24.556], [4.784, 5.695, 20.396], [8.844, 7.447, 20.359], [4.326, 0.757, 16.069], [7.312, 2.155, 23.034], [3.43, 2.152, 24.497], [3.432, 5.655, 24.499], [0.625, 5.653, 24.554], [9.977, 7.403, 24.133], [5.704, 3.571, 19.181], [3.435, 7.334, 20.364], [3.474, 7.4, 22.542], [2.32, 2.371, 20.883], [5.564, 0.551, 18.691], [8.722, 3.902, 22.551], [7.312, 5.655, 23.036], [5.871, 9.156, 24.555], [4.658, 1.973, 17.634], [2.53, 9.116, 20.879], [7.976, 4.619, 18.63], [9.639, 8.99, 16.632], [9.987, 6.772, 18.534], [6.231, 5.362, 19.047], [9.649, 0.92, 13.545], [7.302, 0.712, 14.768], [6.938, 4.205, 15.044], [10.475, 9.282, 12.123], [4.358, 8.498, 13.882], [8.876, 2.878, 15.262], [5.027, 5.749, 17.641], [6.769, 8.783, 16.774], [2.442, 6.526, 18.689], [2.457, 6.701, 15.982], [0.78, 5.598, 19.326], [5.43, 3.167, 16.174], [1.032, 7.917, 16.067], [0.807, 0.001, 13.407], [2.713, 3.69, 15.779], [3.882, 5.987, 13.119], [3.742, 2.184, 14.423], [5.639, 9.862, 14.986], [0.57, 1.464, 17.326], [0.601, 2.997, 15.806]]}, "structure_after_r2SCAN": {"cell_angstrom": [10.5, 10.5, 30.0], "elements": "O O O Si O O Si O O Si Si Si O O Si Si O Si O Si O Si Si Si O O Si O Si O O O Si Si O O Si O O Si O O Si O O O O O O O O O O Si O Si Si O O Si O O O O O O O O Si O O O O Hf Hf O O O O O O O O Hf Hf O O Hf O O O Hf O O O O Hf Hf O O O O Hf O Hf O O O Hf O Hf Hf O O O O O Hf Hf Hf O O O Hf Hf O O Hf O Hf O O O Hf O Hf O O O O Hf O Hf O O O O Ta O O Dy O O O O O O O Ta O Ta Ta O O Dy Dy O Dy", "tags": "011011110011110001000010000011011101011110111101000011001110011110001010212112212221211212111111112222111222212212111221122122111222221121122211111111111111111111111111", "positions_angstrom": [[9.99, 1.163, 5.641], [6.494, 1.326, 10.94], [6.921, 5.855, 15.521], [6.334, 0.602, 7.431], [10.056, 8.324, 9.646], [7.54, 5.115, 12.657], [8.217, 1.642, 14.091], [2.054, 0.162, 12.007], [8.33, 4.993, 8.134], [7.31, 4.896, 9.398], [0.019, 1.675, 9.507], [4.32, 8.62, 10.089], [7.961, 9.542, 10.897], [0.559, 2.706, 10.619], [10.016, 8.405, 8.022], [2.273, 7.023, 7.251], [2.165, 5.665, 6.353], [7.328, 6.541, 11.851], [5.89, 4.426, 8.717], [10.462, 2.546, 6.43], [2.137, 4.033, 8.422], [7.879, 7.685, 6.208], [3.606, 4.534, 12.267], [8.198, 4.75, 6.517], [9.816, 9.944, 7.521], [5.176, 10.099, 6.879], [4.969, 8.501, 7.101], [7.59, 0.715, 6.412], [8.363, 3.855, 12.021], [6.984, 6.202, 10.289], [8.616, 7.689, 7.645], [3.781, 1.24, 10.514], [0.8, 3.985, 11.543], [9.284, 8.633, 11.049], [2.608, 6.528, 8.776], [8.057, 3.862, 10.433], [9.007, 10.452, 6.196], [2.106, 3.81, 12.519], [3.612, 4.702, 10.625], [7.632, 0.448, 10.193], [0.973, 8.878, 14.362], [3.49, 7.952, 6.656], [4.461, 7.333, 12.657], [8.753, 7.296, 11.82], [9.046, 1.22, 9.992], [4.8, 0.774, 12.991], [8.546, 9.016, 5.444], [9.934, 4.106, 12.415], [6.987, 0.029, 8.796], [0.841, 7.789, 7.3], [8.214, 6.169, 5.674], [1.482, 3.083, 6.07], [4.061, 7.393, 11.076], [5.065, 0.689, 11.423], [6.249, 7.796, 6.363], [5.566, 3.624, 7.318], [2.42, 5.145, 9.596], [6.125, 7.231, 12.641], [1.186, 0.573, 9.53], [2.477, 4.132, 6.838], [10.492, 2.224, 8.013], [7.758, 2.586, 12.793], [5.228, 9.637, 10.948], [2.911, 9.346, 9.782], [4.724, 3.64, 13.001], [5.664, 2.043, 7.631], [4.088, 3.887, 6.69], [4.992, 8.235, 8.69], [2.468, 0.25, 10.439], [6.736, 4.058, 6.27], [1.089, 5.24, 10.555], [9.41, 3.754, 6.087], [2.939, 0.103, 22.155], [8.378, 0.074, 20.118], [1.527, 5.36, 22.64], [1.003, 8.662, 17.313], [1.612, 1.229, 14.416], [8.147, 1.861, 24.12], [8.149, 8.857, 24.121], [9.69, 6.432, 15.474], [0.412, 0.11, 22.355], [5.663, 3.612, 22.355], [0.09, 8.861, 24.167], [2.658, 4.966, 16.754], [9.443, 0.11, 23.747], [2.787, 3.209, 18.237], [9.479, 5.506, 20.423], [1.528, 8.86, 22.641], [7.828, 10.196, 18.219], [8.148, 5.362, 24.122], [-0.412, 3.434, 19.355], [8.225, 3.735, 20.033], [7.482, 1.88, 20.429], [6.931, 7.006, 18.454], [0.656, 4.198, 17.324], [-0.37, 0.686, 19.416], [6.118, 9.038, 18.37], [9.957, 9.837, 17.724], [8.191, 7.104, 22.163], [2.898, 8.858, 24.113], [8.191, 0.105, 22.164], [0.089, 1.861, 24.168], [8.001, 7.061, 16.519], [7.024, 8.893, 20.438], [3.534, 3.347, 20.207], [5.664, 0.112, 22.355], [2.938, 3.607, 22.157], [0.41, 3.61, 22.352], [4.191, 7.11, 23.742], [6.9, 5.328, 20.512], [6.779, 8.861, 22.648], [1.526, 1.861, 22.64], [4.336, 8.452, 19.406], [5.337, 1.86, 24.168], [1.6, 5.352, 20.506], [9.494, 8.73, 19.588], [2.566, 0.67, 18.38], [4.19, 0.109, 23.741], [9.443, 3.609, 23.746], [0.961, 2.046, 18.657], [4.314, 1.62, 20.527], [0.412, 7.109, 22.354], [5.664, 7.112, 22.357], [3.436, -0.125, 19.969], [4.191, 3.61, 23.741], [5.338, 5.36, 24.169], [4.292, 5.432, 20.044], [8.363, 7.152, 19.992], [4.153, 0.61, 15.858], [6.778, 1.861, 22.647], [2.896, 1.858, 24.111], [2.898, 5.361, 24.112], [0.091, 5.359, 24.167], [9.443, 7.109, 23.746], [5.201, 3.316, 18.831], [2.924, 7.063, 19.984], [2.94, 7.106, 22.156], [1.772, 2.097, 20.511], [5.118, 0.251, 18.506], [8.188, 3.608, 22.164], [6.778, 5.361, 22.649], [5.337, 8.862, 24.168], [4.297, 1.768, 17.488], [2.024, 8.835, 20.498], [7.462, 4.316, 18.264], [9.193, 8.776, 16.218], [9.488, 6.491, 18.144], [5.755, 5.125, 18.693], [9.737, 1.109, 13.766], [7.179, 0.526, 14.445], [6.455, 4.03, 14.706], [10.245, 9.443, 12.022], [4.11, 8.489, 13.655], [8.415, 2.86, 15.178], [4.55, 5.574, 17.32], [6.366, 8.563, 16.456], [1.916, 6.284, 18.332], [2.003, 6.486, 15.657], [0.277, 5.303, 18.927], [4.963, 3.044, 15.961], [0.569, 7.668, 15.764], [0.75, -0.084, 13.347], [2.27, 3.617, 15.369], [3.714, 5.943, 13.048], [3.601, 2.141, 14.312], [5.439, 9.773, 14.749], [0.12, 1.18, 16.952], [0.235, 2.721, 15.414]]}, "notes_on_the_results": {"known_limit": "Where our DFT code holds a lanthanide's 4f shell in the core, it uses pslibrary's PAW files with an added f projector. That projector was set by agreement with VASP, so a repeat in VASP isn't wholly independent. "}, "run_times": ["melt and quench of 2 cells with the learned potential PET-MAD, 64 runs (168 atoms): 2,017 to 6,355 s each on 4 vCPUs (AMD EPYC, Intel Xeon).", "r²SCAN relaxation in our DFT code, 128 runs (168 atoms): 111 to 1,017 s each on 16 vCPUs (AMD EPYC, Intel Xeon).", "HSE06 single point in our DFT code, 4 runs (168 atoms): 610 to 1,222 s each on 16 vCPUs (AMD EPYC, Intel Xeon)."]}